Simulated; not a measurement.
{"formula": "LaCo3Ge2", "space_group": "P6_3/mmc", "property": "orbital make-up of the electronic states", "method": {"name": "r²SCAN, with Löwdin's projections of the states", "program": "our DFT code", "known_error": "In our tests on 61 crystals, our DFT code and VASP agreed within 0.05 eV on a centre and 1 point on a share nine times in ten, but another choice of orbitals often changes a share by 10 to 60% of itself, and typically moves a centre by 0.1 eV, or by 0.3 for an early metal's d and 0.7 for a metal's p."}, "notes": ["Our DFT code projects the states on free atoms' orbitals, made orthogonal by Löwdin's method, and our own script averages over energy, so counts and shares are approximate.", "A shell's centre is the mean energy of the middle 80% of its filled states, over all its element's atoms, and its marks are the means around their 10% and 90% points. Its count includes its share of the bonds, so a formally empty shell has one too.", "Energies are from the Fermi level, and states are counted down to −12 eV, or −17 for La 5d, Ge 4s and Ge 4p. A shell may have gaps between its marks, so its centre is a mean and needn't be a level. Weight in a distant band can pull a mark far out, and the centre too.", "Densities of states are of both spins, and are converged to about 5%, except beside narrow peaks and in dips. Those at the Fermi level are averaged over about 0.1 eV, so beside a steep edge they take in its tail.", "The rest of the states lies in shells that aren't named, such as most elements' outer s, or in no orbital, as between the atoms. Most metals' empty p shells aren't projected on, so their neighbours' counts and shares take in part of that weight.", "The d shell of La is wide enough to take in part of the neighbours' states, so its weight in the filled states and at the Fermi level can be too high.", "The f shell of La is empty in the free atom, so its count is mixed in from other states, and its weight in the filled states and at the Fermi level depends much on the projection.", "The remaining notes are on the crystal's structure and ground state.", "r²SCAN puts the magnetic metals Cr, Fe and Co too low in energy beside many of their compounds, so one that has been made can seem unstable, most of all where that element is among its competing phases.", "r²SCAN can give a metal moments that are too large, or that the real one lacks, and can choose the wrong order."], "caution": "The crystal's structure or ground state is in some doubt; see the notes after the results.", "structure": {"cell": {"a": 4.039, "c": 14.107}, "sites": [["La", "2b", 0, 0, 0.25], ["Co", "2a", 0, 0, 0], ["Co", "4f", "1/3", "2/3", 0.0603], ["Ge", "4f", "1/3", "2/3", 0.6074]], "relaxed_in": "r²SCAN", "starting_structure": "a calculated one from the Alexandria database"}, "values": {"filled_shells": {"La 5d": {"electrons_per_atom": 2.3, "centre_eV": -2.54, "lower_mark_eV": -7.6, "upper_mark_eV": -0.5}, "La 4f": {"electrons_per_atom": 0.2, "centre_eV": -1.72, "lower_mark_eV": -5.1, "upper_mark_eV": -0.3}, "Co 3d": {"electrons_per_atom": 7.8, "centre_eV": -2.68, "lower_mark_eV": -4.7, "upper_mark_eV": -0.9}, "Ge 4s": {"electrons_per_atom": 1.4, "centre_eV": -9.23, "lower_mark_eV": -10.6, "upper_mark_eV": -4.9}, "Ge 4p": {"electrons_per_atom": 3.1, "centre_eV": -3.47, "lower_mark_eV": -5.8, "upper_mark_eV": -1.1}}, "states_at_the_fermi_level_per_eV_per_atom": 0.91, "mean_states_per_eV_per_atom_in_ranges_from_the_fermi_level": {"−1.5 to 0 eV": 0.81, "−0.3 to 0 eV": 0.48, "0 to 0.3 eV": 0.91, "0 to 1.5 eV": 0.82}, "shares_at_the_fermi_level_percent": {"Co 3d": 74, "La 5d": 10, "Ge 4p": 9, "La 4f": 1, "Ge 4s": 1, "the rest": 4}, "states_at_the_fermi_level_per_eV_per_atom_of_its_element": {"La 5d": 0.57, "La 4f": 0.081, "Co 3d": 1.36, "Ge 4s": 0.022, "Ge 4p": 0.25}}, "ground_state": {"method": "r²SCAN", "program": "our DFT code", "energy_above_hull_meV_per_atom": 65, "magnetic_order": "antiferromagnetic", "kind_of_order_is_decided_in_this_method": false}, "notes_on_the_results": {"notes": ["Within 1.5 eV of the Fermi level the density of states, per eV and atom and averaged over about 0.1 eV, is highest (1.21) at −1.45 eV. Within 1.5 eV of the Fermi level it is lowest (0.32) at −0.20 eV.", "The remaining notes are on the crystal's structure and ground state.", "The magnetic order is undecided, since the lowest states are too close to rank with confidence."]}, "run_times": {"this_property": ["Our DFT code, r²SCAN single point with density of states (12 atoms, 300 k-points, 1,805-point k-mesh for the density of states, spin-polarised): 82 s on 16 vCPUs (Intel Xeon)."]}}